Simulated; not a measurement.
{"formula": "NaNdP2S6", "space_group": "P-1", "property": "relaxed structure and formation energy", "method": {"name": "r²SCAN", "program": "our DFT code", "known_error": "On compounds of trivalent lanthanides with 4f in the core in our tests, it missed measured volumes by 1.5% and five formation enthalpies by 0.1 eV per atom on average. Its competing phases and elements may have used any of our builds. Put on one zero, their energies agreed within 0.13 meV per atom in nine of ten, but about one magnetic run in fifty ended in another state."}, "notes": ["A learned potential took the relaxation's first steps, and DFT finished it. No distortion of lower symmetry was looked for, except any that an order of spins or orbitals brings, so the crystal may be unstable against one.", "The hull is built from a list of measured and predicted phases of these elements, in the same method. Most of those were relaxed by a learned potential and then loosely by DFT, which in a few left the potential's cell as it was.", "A label such as P1 counts that element's sites, in the structure's order.", "Our list of phases has no other structure of this formula, so none was compared.", "Nd is calculated as trivalent, with its 4f electrons held in the core, so their moment and levels are left out. Its PAW file is pslibrary's, regenerated with an added f projector that was set by agreement with VASP.", "Holding 4f in the core leaves false steps in formation energy from one lanthanide to the next. The energy above the hull mostly cancels these steps. A frozen 4f shell overstates the lanthanides' contraction. In our r²SCAN tests against measured cells, insulators' volumes were typically 2% too large with Pr or Nd and 1 to 2% too small with Dy to Tm, against 0.5% too large with Y, La or Lu.", "The gap in r²SCAN is usually too narrow, but the 4f levels that are left out, above all Pr's and Tb's, can really lie inside a wide gap, and make the real one narrower still."], "structure": {"cell": {"a": 7.029, "b": 7.283, "c": 9.271, "alpha": 87.36, "beta": 87.34, "gamma": 87.42}, "sites": [["Na", "2i", 0.0241, 0.0967, 0.2235], ["Nd", "2i", 0.4821, 0.616, 0.2492], ["P", "2i", 0.143, 0.5398, 0.532], ["P", "2i", 0.4358, 0.8934, 0.9366], ["S", "2i", 0.1312, 0.5367, 0.7503], ["S", "2i", 0.1908, 0.7867, 0.4348], ["S", "2i", 0.2082, 0.8056, 0.0585], ["S", "2i", 0.3286, 0.3375, 0.4592], ["S", "2i", 0.356, 0.3119, 0.0621], ["S", "2i", 0.3765, 0.0112, 0.7429]], "relaxed_in": "r²SCAN", "before_relaxation": {"source": "a guess, made by putting other elements into another crystal's structure, and relaxing or resizing it with learned potentials", "space_group": "P-1", "cell": {"a": 7.037, "b": 7.224, "c": 9.235, "alpha": 86.54, "beta": 88.21, "gamma": 87.73}, "sites": [["Na", "2i", 0.0247, 0.0938, 0.2202], ["Nd", "2i", 0.4858, 0.6136, 0.2506], ["P", "2i", 0.1437, 0.5397, 0.532], ["P", "2i", 0.4371, 0.8926, 0.9368], ["S", "2i", 0.1318, 0.5375, 0.7503], ["S", "2i", 0.1991, 0.7858, 0.4326], ["S", "2i", 0.2132, 0.8004, 0.059], ["S", "2i", 0.3271, 0.3365, 0.4624], ["S", "2i", 0.3556, 0.3113, 0.062], ["S", "2i", 0.3743, 0.0132, 0.7434]]}}, "values": {"formation_energy_eV_per_atom": -1.104, "energy_above_hull_meV_per_atom": 0, "band_gap_eV": 2.93, "gap_is_direct": false, "least_direct_gap_eV": 2.96, "density_g_per_cm3": 2.96, "volume_Å3_per_atom": 23.66, "magnetic_order_without_4f_moments": "none", "dimensions_of_bonding": 3, "is_polar": false, "nearest_neighbours_Å": {"P–S": 2.01, "Na–S": 2.85, "Nd–S": 2.89}, "neighbours": {"Na": "7 S (6 at 2.85 to 3.18 and 1 at 3.57 Å) [1 more S at 3.68 Å]", "Nd": "8 S at 2.89 to 3.11 Å", "P1 and P2": "3 S at 2.01 to 2.04 Å and 1 P at 2.23 to 2.24 Å", "S1 and S6": "1 P at 2.01 to 2.02 Å, 1 Na at 2.85 to 2.96 Å and 1 Nd at 2.89 to 2.94 Å", "S2": "1 P at 2.01 Å, 1 Nd at 2.89 Å and 2 Na at 3.14 and 3.57 Å", "S3": "1 P at 2.03 Å, 2 Na at 2.89 and 3.18 Å and 1 Nd at 2.93 Å", "S4": "1 P at 2.04 Å and 2 Nd at 2.95 and 3.11 Å", "S5": "1 P at 2.04 Å, 2 Nd at 3.06 and 3.08 Å and 1 Na at 3.15 Å"}, "shortest_distances_of_other_pairs_Å": {"Nd–P": 3.47, "Na–P": 3.62}, "lowest_mixture_of_other_formulas": [{"formula": "NdPS4", "space_group": "I4_1/acd", "share_of_atoms": 0.6, "formation_energy_eV_per_atom": -1.259, "structure_is_from": "the Materials Project"}, {"formula": "Na4P2S6", "space_group": "C2/m", "share_of_atoms": 0.3, "formation_energy_eV_per_atom": -1.012, "structure_is_from": "the Materials Project"}, {"formula": "PS", "space_group": "P2_1/c", "share_of_atoms": 0.1, "formation_energy_eV_per_atom": -0.194, "structure_is_by_analogy": true}], "energy_above_that_mixture_meV_per_atom": -26}, "notes_on_the_results": {"notes": ["Through its 7 S, Na shares edges with 2 Na, 1 Nd and 2 P, and corners with 6 Nd and 3 P. Through its 8 S, Nd shares edges with 1 Na, 2 Nd and 3 P, and corners with 6 Na and 2 P. Through its 3 S, P1 shares edges with 1 Na and 2 Nd, and a corner with 1 Na. Through its 3 S, P2 shares edges with 1 Na and 1 Nd, and corners with 2 Na and 2 Nd.", "The formation energy is relative to bcc Na, double hcp Nd, black P (measured enthalpies usually start from red P or else from white P, which lies higher) and orthorhombic S₈.", "The PS in the mixture lies 30 meV per atom below a measured form, which is in space group C2/c (COD 2106562).", "The relaxed crystal is itself among the listed phases, one built by analogy with a form of NaErP₂S₆.", "No moments survive from a start with parallel spins.", "The band gap is indirect, from Γ to the zone-boundary point k = (0.5, 0, 0.5). The least direct gap lies at the zone-boundary point k = (0.5, 0, 0.5). Here k is in the reciprocal axes of the conventional cell."]}, "run_times": {"relaxation_and_ground_state": ["The learned potential PET-OMat, first guess at the structure, which DFT may not use (20 atoms): 12 s on 4 vCPUs (AMD EPYC).", "Our DFT code, r²SCAN single point, 2 runs (20 atoms): 14 s (80 k-points) and 15 s (24 k-points, spin-polarised) on 16 vCPUs (Intel Xeon).", "Our DFT code, r²SCAN relaxation (20 atoms, 24 k-points, 8 steps): 16 s on 16 vCPUs (Intel Xeon).", "Our DFT code, r²SCAN single point with band energies, 2 runs (20 atoms, 24 k-points): 8 s (bands at 14 k-points) and 18 s (bands at 88 k-points) on 16 vCPUs (Intel Xeon).", "Together these used 20 vCPU-minutes."]}}